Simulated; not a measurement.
{"formula": "Ca2Sb2O7", "space_group": "Fd-3m", "property": "spin–orbit splittings at the band edges", "method": {"name": "r²SCAN with spin–orbit coupling", "program": "dft", "known_error": "In our tests on 11 semiconductors with no atom heavier than tellurium, r²SCAN's split-off energies were typically 5% under the measured ones (in Carrier and Wei, arXiv:cond-mat/0403409), while its gaps are usually too narrow, and its spin splittings have had only one test against measurement (Sakano et al., arXiv:1205.3005)."}, "notes": ["The bands, and so the gap, were made self-consistent with spin–orbit coupling, with no atom moved.", "The crystal has an inversion, which with time reversal keeps every level twofold, so no band's spins are split."], "caution": "The crystal's structure or ground state is in some doubt; see the notes after the results.", "structure": {"origin_choice": 2, "cell": {"a": 10.344}, "sites": [["Ca", "16c", 0, 0, 0], ["Sb", "16d", 0.5, 0.5, 0.5], ["O", "8a", 0.125, 0.125, 0.125], ["O", "48f", 0.4271, 0.125, 0.125]], "relaxed_in": "r²SCAN", "starting_structure": "a calculated one from the Materials Project"}, "values": {"r²SCAN_gap_without_the_coupling_eV": 0.56, "r²SCAN_gap_with_the_coupling_eV": 0.56, "valence_top_at": "Γ", "conduction_bottom_at": "Γ", "valence_split_off_energy_eV": 0.021, "valence_spin_splitting_meV": 0, "valence_spin_splitting_coefficient_α_eV_Å": 0, "conduction_spin_splitting_meV": 0, "conduction_spin_splitting_coefficient_α_eV_Å": 0}, "measured": ["Measured on Ca2Sb2O7 (Imma): band gap 4.02 eV.", "Measured on Ca2Sb2O7 (weberite, Imma): band gap 3.9 eV.", "Measured on Ca2Sb2O7 (orthorhombic, Imma): band gap 4.5 eV (powder, UV-vis diffuse reflectance)."], "ground_state": {"method": "r²SCAN", "program": "dft", "energy_above_hull_meV_per_atom": 27, "magnetic_order": "none"}, "notes_on_the_results": {"notes": ["Without the coupling, the valence edge at Γ is a threefold level. With it, the edge there is fourfold, counting spins, and a twofold level lies 21 meV lower, which is the split-off energy.", "Without the coupling, the conduction edge isn't a threefold level that lies clear of the other bands, so it gets no split-off energy.", "The remaining notes are on the crystal's structure and ground state.", "The crystal lies 27 meV per atom above another structure of this formula, one from the Materials Project in space group Imma.", "At its size, the gap in r²SCAN is typically 20 to 40% too narrow, by our tests, and can be under half the real one."]}, "run_times": {"this_property": ["r²SCAN+SOC single point with band energies (22 atoms, 4×4×4 k-mesh, with a search for the band edges over many further k-points): 12 s on 16 vCPUs (AMD EPYC)."]}}